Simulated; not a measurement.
{"formula": "Sr2YNi2GaO7", "space_group": "Ima2", "property": "altermagnetism and spin splitting", "method": {"name": "r²SCAN+U (U = 2.4 eV on Ni)", "program": "dft", "known_error": "Its classing of a given order agreed with a second analysis for all 137 antiferromagnets in our tests, so it is as sure as the calculated order and structure."}, "notes": ["The remaining notes are on the crystal's structure and ground state.", "In our tests on oxides of divalent Mn or Ni, the gap in r²SCAN with a U was mostly too narrow, by up to 1.8 eV.", "r²SCAN+U can choose the wrong magnetic order, or give one to a crystal that really has none."], "values": {"is_altermagnet": false, "largest_spin_moment_within_a_sphere_μB": 1.61, "best_other_order_less_best_altermagnet_meV_per_magnetic_atom": -1.9}, "structure": {"cell": {"a": 22.083, "b": 5.6, "c": 5.491}, "sites": [["Sr", "8c", 0.1491, 0.0169, 0], ["Y", "4a", 0, 0, -0.0008], ["Ni", "8c", 0.0817, 0.5005, 0.0039], ["Ga", "4b", 0.25, 0.5736, 0.9658], ["O", "4b", 0.25, 0.631, 0.6278], ["O", "8c", 0.0631, 0.2335, 0.2385], ["O", "8c", 0.0682, 0.7666, 0.7716], ["O", "8c", 0.1753, 0.0515, 0.5304]], "relaxed_in": "r²SCAN+U (U = 2.4 eV on Ni)", "starting_structure": "a calculated one from the Materials Project"}, "ground_state": {"method": "r²SCAN+U", "program": "dft", "energy_above_hull_meV_per_atom": 51, "magnetic_order": "antiferromagnetic"}, "notes_on_the_results": {"notes": ["In the calculated order, spins are opposed in all of the Ni–Ni pairs at 3.61 Å and in all at 3.92 Å. The real crystal's pattern can be another.", "It isn't an altermagnet, since a translation takes one spin's atoms to the other's, which makes the two spins' bands the same at every k-point. Of the orders that were searched, the best altermagnet lies 1.9 meV per Ni higher. That compares the best order of each sort on the structure and k-points of the search's rougher runs, and so leaves out what each gains by relaxing. The two oppose about the same shares of the near pairs of spins, so a list of orders by those shares may show them as one."]}}